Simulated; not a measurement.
{"formula": "AgCu2SbTe4", "space_group": "I-42m", "property": "relaxed structure and formation energy", "method": {"name": "r²SCAN+rVV10", "program": "dft", "known_error": "On compounds with a large volume per atom in our tests, it missed measured formation enthalpies by 0.06 eV per atom and volumes by 1.7% on average. Its competing phases and elements may have used any of our builds. Put on one zero, their energies agreed within 0.13 meV per atom in nine of ten, but about one magnetic run in fifty ended in another state."}, "notes": ["A learned potential took the relaxation's first steps, and DFT finished it. No distortion of lower symmetry was looked for, except any that an order of spins or orbitals brings, so the crystal may be unstable against one.", "The values with spin–orbit coupling rest on a further run, with no atom moved. All the others leave it out.", "The hull is built from a list of measured and predicted phases of these elements, in the same method. Most of those were relaxed by a learned potential and then loosely by DFT, which in a few left the potential's cell as it was.", "In our tests the cohesive energies of 22 transition metals missed by 0.4 eV per atom on average, and a compound carries its elements' errors in proportion.", "The states at the Fermi level are averaged over about 0.1 eV.", "The formation energy is relative to fcc Ag, fcc Cu, rhombohedral Sb and trigonal Te.", "Our list of phases has no other structure of this formula, so none was compared.", "r²SCAN+rVV10 puts Cu's and Ag's filled d levels too high, so such a compound's gap is typically 0.6 to 1.1 eV too narrow, and can close."], "values": {"formation_energy_eV_per_atom": -0.048, "energy_above_hull_meV_per_atom": 43, "cohesive_energy_eV_per_atom": 3.08, "band_gap_eV": 0.0, "states_at_fermi_level_per_eV_per_atom": 0.12, "unenhanced_sommerfeld_coefficient_mJ_per_K2_per_mol_of_atoms": 0.29, "density_g_per_cm3": 6.2, "volume_Å3_per_atom": 29.02, "magnetic_order": "none", "formation_energy_with_spin_orbit_eV_per_atom": -0.046, "band_gap_with_spin_orbit_eV": 0.0, "states_at_fermi_level_with_spin_orbit_per_eV_per_atom": 0.13, "dimensions_of_bonding": 3, "is_polar": false, "nearest_neighbours_Å": {"Cu–Te": 2.55, "Ag–Te": 2.76, "Sb–Te": 2.81}, "neighbours": {"Ag": "4 Te at 2.76 Å [AgTe₄ tetrahedron, angles 103 to 113°]", "Cu": "4 Te at 2.55 Å [CuTe₄ tetrahedron, angles 105 to 118°]", "Sb": "4 Te at 2.81 Å [SbTe₄ tetrahedron, angles 104 to 112°]", "Te": "2 Cu at 2.55 Å, 1 Ag at 2.76 Å and 1 Sb at 2.81 Å"}, "lowest_mixture_of_other_formulas": [{"formula": "CuTe", "space_group": "Pmmn", "share_of_atoms": 0.396, "formation_energy_eV_per_atom": -0.069, "structure_is_from": "the Materials Project"}, {"formula": "AgSb6Te10", "space_group": "R-3m", "share_of_atoms": 0.354, "formation_energy_eV_per_atom": -0.124, "structure_is_by_analogy": true}, {"formula": "Ag2Te", "space_group": "P2_1/c", "share_of_atoms": 0.156, "formation_energy_eV_per_atom": -0.081, "structure_is_from": "the Materials Project"}, {"formula": "Cu5Te4", "space_group": "Pmm2", "share_of_atoms": 0.094, "formation_energy_eV_per_atom": -0.076, "structure_is_from": "our own calculations"}], "energy_above_that_mixture_meV_per_atom": 43}, "structure": {"cell": {"a": 6.182, "c": 12.149}, "sites": [["Ag", "2a", 0, 0, 0], ["Cu", "4d", 0, 0.5, 0.25], ["Sb", "2b", 0, 0, 0.5], ["Te", "8i", 0.2465, 0.2465, 0.1418]], "relaxed_in": "r²SCAN+rVV10", "before_relaxation": {"source": "a calculated one from the Alexandria database", "space_group": "I-42m", "cell": {"a": 6.269, "c": 12.359}, "sites": [["Ag", "2a", 0, 0, 0], ["Cu", "4d", 0, 0.5, 0.25], ["Sb", "2b", 0, 0, 0.5], ["Te", "8i", 0.2454, 0.2454, 0.142]]}}, "notes_on_the_results": {"notes": ["Through its 4 Te, Ag shares corners with 8 Cu and 4 Sb. Through its 4 Te, Cu shares corners with 4 Ag, 4 Cu (Cu–Te–Cu 118°) and 4 Sb. Through its 4 Te, Sb shares corners with 4 Ag and 8 Cu.", "No lower state came from starting with parallel spins.", "It has no gap, as the valence and conduction bands overlap, by at least 0.34 eV.", "With spin–orbit coupling it has no gap, as the valence and conduction bands overlap by at least 0.33 eV. Without it there is none, as they overlap by at least 0.34 eV. The two overlaps come from different k-points, so a change in them needn't all be the coupling's."]}, "run_times": {"relaxation_and_ground_state": ["The learned potential PET-MAD, first guess at the structure, which DFT may not use (8 atoms): 12 s on 4 vCPUs (Intel Xeon).", "r²SCAN+rVV10 single point, 5 runs (8 atoms): from 11 s (147 k-points, light settings) to 30 s (392 k-points) on 4 vCPUs, summing to 95 s.", "r²SCAN+rVV10 relaxation (8 atoms, 144 k-points, 5 steps): 9 s on 16 vCPUs (AMD EPYC).", "r²SCAN+rVV10 single point with band energies, 2 runs (8 atoms, 200 k-points): 17 s (bands at 112 k-points) and 24 s (bands at 301 k-points) on 16 vCPUs (AMD EPYC).", "r²SCAN+rVV10 single point with band energies, 2 runs (8 atoms, 200 k-points): 14 s (bands at 14 k-points) and 16 s (bands at 8 k-points) on 4 vCPUs (AMD EPYC).", "r²SCAN+rVV10 single point with density of states (8 atoms, 75 k-points, 600-point k-mesh for the density of states): 18 s on 4 vCPUs (AMD EPYC).", "r²SCAN+rVV10+SOC single point with density of states (8 atoms, 75 k-points, 600-point k-mesh for the density of states): 23 s on 16 vCPUs (AMD EPYC).", "r²SCAN+rVV10+SOC single point with band energies (8 atoms, 75 k-points, bands at 11 k-points): 14 s on 16 vCPUs (AMD EPYC).", "Together these used 34 vCPU-minutes."]}}